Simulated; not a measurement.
{"formula": "HgPdF4", "space_group": "P2_1/c", "property": "relaxed structure and formation energy", "method": {"name": "r²SCAN", "program": "dft", "known_error": "On oxides and halides in our tests, it missed measured formation enthalpies by 0.07 eV per atom and volumes by 1% on average. Its competing phases and elements may have used any of our builds. Put on one zero, their energies agreed within 0.13 meV per atom in nine of ten, but about one magnetic run in fifty ended in another state."}, "notes": ["DFT took every step of the relaxation. No distortion of lower symmetry was looked for, except any that an order of spins or orbitals brings, so the crystal may be unstable against one.", "The values with spin–orbit coupling rest on a further run, with no atom moved and the spins started along c. All the others leave it out.", "The hull is built from a list of measured and predicted phases of these elements, in the same method. Most of those were relaxed by a learned potential and then loosely by DFT, which in a few left the potential's cell as it was.", "In our tests the cohesive energies of 22 transition metals missed by 0.4 eV per atom on average, and a compound carries its elements' errors in proportion.", "A label such as F1 counts that element's sites, in the structure's order.", "With spin–orbit coupling a gap in r²SCAN is usually too narrow, so it needn't be nearer the real one than the gap without.", "r²SCAN can choose the wrong magnetic order, or give one to a crystal that really has none."], "caution": "Some of these results are doubtful; see the notes after them.", "structure": {"cell": {"a": 5.493, "b": 5.458, "c": 5.58, "beta": 92.07}, "sites": [["Hg", "2a", 0, 0, 0], ["Pd", "2d", 0.5, 0, 0.5], ["F", "4e", 0.1673, 0.1689, 0.3652], ["F", "4e", 0.3429, 0.6891, 0.3009]], "relaxed_in": "r²SCAN", "before_relaxation": {"source": "a calculated one from the Materials Project", "space_group": "P2_1/c", "cell": {"a": 5.637, "b": 5.573, "c": 5.574, "beta": 90.53}, "sites": [["Hg", "2a", 0, 0, 0], ["Pd", "2d", 0.5, 0, 0.5], ["F", "4e", 0.1708, 0.1544, 0.3536], ["F", "4e", 0.3465, 0.6718, 0.3242]]}}, "values": {"formation_energy_eV_per_atom": -1.499, "energy_above_hull_meV_per_atom": 14, "cohesive_energy_eV_per_atom": 2.85, "band_gap_eV": 1.06, "gap_is_direct": true, "least_direct_gap_eV": 1.06, "density_g_per_cm3": 7.61, "volume_Å3_per_atom": 13.93, "magnetic_order": "antiferromagnetic", "kind_of_order_is_decided_in_this_method": true, "net_moment_μB_per_formula_unit": 0.0, "formation_energy_with_spin_orbit_eV_per_atom": -1.489, "band_gap_with_spin_orbit_eV": 0.95, "dimensions_of_bonding": 3, "is_polar": false, "nearest_neighbours_Å": {"Pd–F": 2.16, "Hg–F": 2.17}, "neighbours": {"Hg": "6 F (2 at 2.17, 2 at 2.39 and 2 at 2.45 Å) [HgF₆ octahedron, uneven bonds, angles 74 to 106°]", "Pd": "6 F (2 at 2.16, 2 at 2.18 and 2 at 2.19 Å) [PdF₆ octahedron, angles 81 to 99°]", "F1": "1 Pd at 2.16 Å and 2 Hg at 2.17 and 2.39 Å", "F2": "2 Pd at 2.18 and 2.19 Å (127° apart) and 1 Hg at 2.45 Å"}, "shortest_distances_of_other_pairs_Å": {"Hg–Pd": 3.84, "Hg–Hg": 3.9, "Pd–Pd": 3.9}, "lowest_mixture_of_other_formulas": [{"formula": "HgF2", "space_group": "Fm-3m", "share_of_atoms": 0.5, "formation_energy_eV_per_atom": -1.614, "structure_is_from": "the Materials Project"}, {"formula": "PdF2", "space_group": "Pa-3", "share_of_atoms": 0.5, "formation_energy_eV_per_atom": -1.412, "structure_is_from": "the Materials Project"}], "energy_above_that_mixture_meV_per_atom": 14}, "notes_on_the_results": {"notes": ["Through its 6 F, Hg shares corners with 4 Hg (Hg–F–Hg 117°) and 8 Pd. Through its 6 F, Pd shares corners with 8 Hg and 4 Pd (Pd–F–Pd 127°).", "Started from a learned potential's guess instead, DFT relaxes the crystal into another form, which isn't clearly lower.", "The formation energy is relative to solid Hg, fcc Pd (ferromagnetic in r²SCAN, unlike the real metal; the moments lower that metal by about 10 meV per Pd atom) and F₂ molecules.", "The PdF₂ in the mixture lies 2 meV per atom below its usual form, which is in space group P4_2/mnm (COD 2310524).", "Another structure of this formula, one from the Materials Project in space group P4/mbm, lies 35 meV per atom above the crystal.", "The band gap is direct, at Γ.", "Without a U, the gap in r²SCAN of a compound with moments on an open d shell can be several times too narrow."]}, "run_times": {"relaxation_and_ground_state": ["The learned potential PET-MAD, first guess at the structure, which DFT may not use (12 atoms): 11 s on 4 vCPUs (Intel Xeon).", "r²SCAN single point, 9 runs (12 atoms): from 9 s (108 k-points, light settings) to 39 s (256 k-points) on 4 vCPUs (Intel Xeon), summing to 2.6 min.", "r²SCAN single point, 13 runs (spin-polarised): from 4 s (12 atoms, 108 k-points, light settings) to 26 s (12 atoms, 250 k-points) on 16 vCPUs, summing to 3.0 min.", "r²SCAN relaxation, 5 runs (12 atoms): from 5 s (48 k-points, spin-polarised, 6 steps) to 15 s (108 k-points, spin-polarised, 5 steps) on 16 vCPUs, summing to 52 s.", "r²SCAN single point with band energies, 2 runs (12 atoms, 250 k-points, spin-polarised): 11 s (bands at 7 k-points) and 40 s (bands at 194 k-points) on 16 vCPUs.", "r²SCAN single point with band energies (12 atoms, 36 k-points, bands at 12 k-points, spin-polarised): 15 s on 4 vCPUs (Intel Xeon).", "r²SCAN+SOC single point with band energies, 2 runs (12 atoms, 36 k-points): 13 s (bands at 12 k-points) and 20 s (with a search for the band edges over many further k-points) on 16 vCPUs (Intel Xeon).", "Together these used 97 vCPU-minutes."]}}